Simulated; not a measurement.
{"formula": "TiPd2Zn3", "space_group": "P4mm", "property": "plasma frequency and Fermi velocity", "method": {"name": "r²SCAN", "program": "The DFT code and BoltzTraP2 26.3.1", "known_error": "In our tests on 28 metals, its plasma frequencies missed the measured ones by 13% in the median and were mostly too high, most of all in the magnets Fe and FeSn, at 1.7 and 2.6 times the measured."}, "notes": ["BoltzTraP2 interpolated the bands from 330 irreducible k-points. The sums over the Fermi surface are at 300 K, without spin–orbit coupling. The plasma frequency is Drude's, unscreened. All electrons are taken to have one mean free path λ, which isn't calculated. Correlations that make electrons heavier are left out.", "These are the figures of the magnetic order that is given, and can change much with that order.", "The remaining notes are on the crystal's structure and ground state.", "r²SCAN can give a metal moments that are too large, or that the real one lacks, and can choose the wrong order."], "caution": "The crystal's structure or ground state is in some doubt; see the notes after the results.", "structure": {"cell": {"a": 3.18, "c": 8.608}, "sites": [["Ti", "1a", 0, 0, 0], ["Pd", "1a", 0, 0, 0.3402], ["Pd", "1b", 0.5, 0.5, 0.8338], ["Zn", "1a", 0, 0, 0.6645], ["Zn", "1b", 0.5, 0.5, 0.1801], ["Zn", "1b", 0.5, 0.5, 0.5008]], "relaxed_in": "r²SCAN", "starting_structure": "a calculated one from the Open Quantum Materials Database"}, "values": {"plasma_frequency_eV": 3.79, "rms_fermi_velocity_1e5_m_per_s": 4.37, "resistivity_times_mean_free_path_1e-16_ohm_m2": 16.3, "lowest_plasma_frequency_eV": 2.67, "highest_plasma_frequency_eV": 4.24, "resistivity_times_mean_free_path_along_best_axis_1e-16_ohm_m2": 13.0, "resistivity_times_mean_free_path_along_worst_axis_1e-16_ohm_m2": 32.5}, "ground_state": {"method": "r²SCAN", "program": "dft", "energy_above_hull_meV_per_atom": 73, "magnetic_order": "antiferromagnetic", "kind_of_order_is_decided_in_this_method": false}, "notes_on_the_results": {"notes": ["The plasma frequency is 4.24 eV in the ab plane and 2.67 along c, with a root mean square of 3.79. On their own k-mesh, these sums have 0.42 states per eV and atom at the Fermi level.", "The resistivity times λ is 13.0 × 10⁻¹⁶ Ω m² in the ab plane and 32.5 along c, with a harmonic mean of 16.3.", "The remaining notes are on the crystal's structure and ground state.", "The magnetic order is undecided, since the lowest states are too close to rank with confidence."]}, "run_times": {"this_property": ["r²SCAN single point with band energies, 5 runs (12 atoms, 484 k-points, spin-polarised): from 26 s (bands at 63 k-points) to 70 s (bands at 320 k-points) on 16 vCPUs (AMD EPYC), summing to 4.5 min.", "BoltzTraP2, band interpolation and Boltzmann transport, 3 runs (12 atoms, 18 bands): from 4 s (63 irreducible k-points) to 6 s (330 irreducible k-points) on 4 vCPUs (AMD EPYC), summing to 15 s.", "Together these used 72 vCPU-minutes."]}}